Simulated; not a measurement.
{"formula": "Ag2CdGeSe4", "space_group": "I-42m", "property": "point defect", "of": {"defect": "F on Se's site"}, "method": {"name": "HSE06 supercell at one k-point, with the atoms held where r²SCAN+rVV10 left them after a search in PBEsol, and corrected for its size", "program": "VASP 6.6.1, with our DFT code for the band gap and the permittivities, and pydefect 0.10.1 for the correction", "known_error": "Twenty donors' levels were 0.13 eV from measured ones on average, but the eight deeper than 0.1 eV were 0.3 off and the worst 1.2."}, "notes": ["Only the nearest neighbours are listed, so longer bonds may be left out.", "A shallow level's depth isn't the hybrid's own, since the model takes its mass and permittivity from the study in r²SCAN.", "The remaining notes are on the crystal's structure and ground state.", "r²SCAN+rVV10 puts Cu's and Ag's filled d levels too high, so such a compound's gap is typically 0.6 to 1.1 eV too narrow, and can close."], "caution": "Some of these results are doubtful; see the notes after them.", "structure": {"cell": {"a": 5.856, "c": 12.126}, "sites": [["Ag", "4d", 0, 0.5, 0.25], ["Cd", "2a", 0, 0, 0], ["Ge", "2b", 0, 0, 0.5], ["Se", "8i", 0.2286, 0.2286, 0.3812]], "relaxed_in": "r²SCAN+rVV10", "starting_structure": "a calculated one, made by putting other elements into a structure from the Materials Project or the Crystallography Open Database and relaxing it with the learned potential PET-OMat"}, "values": {"host_band_gap_eV": 0.88, "stable_charges": [1, 0], "transition_levels": [{"charges": "+1/0", "above_valence_band_eV": 0.86, "below_conduction_band_eV": 0.01, "kind": "shallow donor"}]}, "ground_state": {"method": "r²SCAN+rVV10", "program": "our DFT code", "energy_above_hull_meV_per_atom": 21, "magnetic_order": "none"}, "notes_on_the_results": {"notes": ["Charges from +1 to −3 were calculated, in a supercell of 48 atoms whose images lie 11.1 Å apart. There, at one mean-value k-point, away from Γ, VASP relaxed 19 defect structures with PBEsol, and then, with r²SCAN+rVV10, the best at each charge that the defect held. A relaxation stops, often at its first step in the second functional, once it is predicted to gain under 4 meV more in the first or 8 meV in the second, and that gain is counted. One that runs out of steps may have up to 50 meV left. The size correction (after Kumagai and Oba) uses a static permittivity of 10.2 to 11.7 by axis, from our DFT code's perturbation theory with r²SCAN. That functional gives this crystal a direct gap of only 0.32 eV, so the permittivity is a rough one, from a coarse k-mesh that avoids the points of high symmetry.", "VASP then ran HSE06 on three of the defect's structures and on the perfect cell, with the atoms held. Those are the states that were stable in r²SCAN or might become so, and the hybrid hasn't tested any other charge. The valence-band top is the perfect cell's highest level, moved by r²SCAN's step from its k-point to the true top, and the gap of 0.9 eV is HSE06's by our DFT code.", "As the Fermi level rises through the gap, the defect's charge goes from +1 to 0. (+1/0) is shallow: no deeper state of its electron was found, and a hydrogen-like model with a calculated band mass of 0.093 free-electron masses binds it by roughly 0.01 eV. No negative state was found to be stable in the gap (though the crossing (+1/−1) lies only 0.18 eV inside the conduction band).", "Counting from the valence-band top, the study from r²SCAN+rVV10's energies, in the same gap, has (+1/−1) at 0.81 eV.", "At a charge of +1, it has 1 Ge at 1.78 Å, where Se had 1 Ge at 2.38 Å, 2 Ag at 2.62 Å and 1 Cd at 2.67 Å (of which 2 Ag are now 3.78 to 3.83 Å away and 1 Cd is now 3.28 Å away), and lies 0.8 Å off the site, and 2 Ag atoms have moved 0.7 Å away from the defect's site."]}, "run_times": {"this_property": ["Our DFT code, r²SCAN single point, 2 runs (8 atoms): 10 s (75 k-points) and 18 s (200 k-points) on 4 vCPUs (AMD EPYC).", "Our DFT code, r²SCAN single point with band energies, 3 runs (8 atoms): from 12 s (147 k-points, bands at 3 k-points) to 26 s (147 k-points, bands at 70 k-points) on 4 vCPUs (AMD EPYC), summing to 50 s.", "Our DFT code, HSE06 single point with band energies (8 atoms, 75 k-points, bands at 1 k-point): 52 s on 16 vCPUs (AMD EPYC).", "Our DFT code, HSE06 single point (8 atoms, 75 k-points): 32 s on 16 vCPUs (AMD EPYC).", "Our DFT code, r²SCAN DFPT permittivity and Born charges with their ground state (8 atoms, 75 k-points): 15 min on 4 vCPUs (AMD EPYC).", "Our DFT code, r²SCAN DFPT Γ-point phonons with their ground state (8 atoms, 75 k-points): 15 min on 16 vCPUs (AMD EPYC).", "pydefect, finite-size charge corrections, 25 runs: 2 to 5 s each on 4 vCPUs (AMD EPYC), summing to 61 s.", "Its runs, timed or not, include those on the perfect crystal, and the semilocal search for the defect's structures."]}}